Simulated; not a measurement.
{"film": "amorphous In–Hf–Zn oxide (In:Hf:Zn = 3:1:2)", "defect": "an oxygen vacancy", "series": "Oxygen vacancies in amorphous In–Hf–Zn oxide (In:Hf:Zn = 3:1:2), from site to site", "method": "Plane-wave PAW DFT in our DFT code, at the one k-point (¼, ¼, ¼) and at the film's own fixed lattice. r²SCAN found the structures, with the middle of a smooth cutoff at 330 eV in the searches and then at 540 eV. HSE06, DD-PBE0 and HISS are single points at those structures, at 510 eV. DD-PBE0 has 1/ε∞ = 0.251 of exact exchange, by the film's calculated ε∞, and HISS is a double range-separated hybrid. An even number of electrons was relaxed without spin, and then tested for a lower magnetic state in r²SCAN, but in the hybrids only at saddles with a narrow gap. \"HSE06, relaxed\" is no single point, but has each structure converged again in HSE06. At each charge DFT relaxed starting structures about the site, and for a full shell that stayed there a learned potential proposed more. The lowest form at the site was taken, which needn't be the lowest in the cell. Where hops were searched, it then settled, step by step, into any lower minimum that it reaches with its electrons kept, either over less than 0.2 eV or, if that minimum is no hop away, by a way no higher than its lowest hop. Values are for the settled form unless they say otherwise. A vacancy lies at that O site of the perfect film which is left over when all O are matched to those by the least movement, so it can move while trapped electrons stay on some of the same metals. An ionised one often settles at another site, and its main level then includes that move. Annealing, which wasn't done, would let an ionised one find lower sites and the glass close up further about it, and so raise its levels. Where no other start held two electrons, some moved metals or an O by 1 to 3 Å to make room for them, and how fast such a form arises is unknown. A formation energy has the Fermi level at the conduction edge, counts O from ½O₂ and H from ½H₂ at rest, and has Kumagai and Oba's correction for a charge's images. A level (q/q′) is the Fermi level at which those charges tie. Levels are counted from the same method's conduction edge in the perfect cell, with its atoms at rest, so a negative one is in the gap and a positive one in the band. That edge is at Γ, from a 2×2×2 mesh. Electrons that spread over more than a quarter of the atoms are the band's, and give no value. Atoms' shares and charges, lengths and harmonic wavenumbers are r²SCAN's. A free energy adds the ideal gas and three modes for each atom that comes or goes, and no other change in the film's vibrations or edges. To see whether the glass itself had relaxed, each full shell's form was undone, with any missing O put back in the best of up to 25 holes. A form one hop away wasn't, and may include such a gain. It's the end of one of the lowest few hops, and others may end lower. A metal counts as bonded to O and to H within 2.65 and 2.45 Å for In, 2.75 and 2.45 Å for Hf and 2.5 and 2.25 Å for Zn. A bond to O is broken or made if it passes that by 0.15 Å on both sides. Coordinates are in Å from the O, the vacant site, the H or the middle of two H.", "film's_making": "The film is modelled by 6 cubic and periodic cells of 145 atoms, with no surface and no hydrogen of their own. They're fully oxidised (In at +3, Hf at +4, Zn at +2), so no cation dopes them, and they have no carriers. A learned potential cooled each from a melt, at 30 K/ps from 1,900 to 700 K, at no pressure. Its cations began mixed at random, and cells so small can't show whether they would separate. 1 more of this film's cells was dropped for beginning to crystallise. r²SCAN relaxed the cells to zero pressure, though a cube keeps a shear stress, mostly of 1 to 2 GPa, and aged them: it put a vacancy (neutral, and +2) or a proton at each O, or a hydride beside each metal atom, relaxed, undid that and relaxed again, and kept forms that were over 0.04 eV lower with no O–O or metal–metal bond. A wider search can still find lower ones. A sputtered or ALD film isn't made so, and its structure may differ.", "known_errors": "A random sample of defects was repeated, across some tens of amorphous oxides of In or Sn with various other cations. At the same structures, 34 r²SCAN levels differed in VASP by 0.03 eV, and 70 formation energies by 0.05 (root mean squares; 2 and 4% of the gap). From each method's conduction edge, 136 levels lay on average 0.53 eV higher in r²SCAN than in the RPA with G₀W₀'s edge, and 0.38 higher in HSE06 (20 and 14% of G₀W₀'s gap). DD-PBE0's and HISS's differed from the RPA's by 2 and 4% of it (root mean squares), though their gaps are 19 and 23% wider. None of those was a one-electron level, or that of a hydroxyl's own search. The following tests are of the same methods in amorphous In–Ga–Zn oxides, and not in this film. At 34 sites r²SCAN's search was repeated with twice the effort and another seed. Of their 60 forms, 49 kept their energy within 0.05 eV. Seven came out lower, by up to 0.4 eV (about 30% of r²SCAN's gap), and four higher, by up to 0.75. Forms in five compositions were relaxed again in cells eight times as large, in r²SCAN at the lower cutoff and with no new search. Some bare vacancies then gave their electrons to the band, and fell by 0.4 to 1.5 eV (30% of r²SCAN's gap or more), so the small cell can hold forms that a film wouldn't. They were all three neutral ones whose filled level lay within 0.3 eV of the conduction edge, three of 13 from there to 0.7, and seven of nine at +1 within 0.6, but none of 13 deeper forms. With electrons kept at the defect, 39 levels moved by 0.05 eV (root mean square; 4% of that gap), and 81 formation energies by 0.06, but 20 others, in which more than five atoms move over 0.5 Å, by 0.18 (15%). Where the ionised vacancy barely stays at its site, how far it settles depends on the search. ", "lab_check": "Nothing that this method gives for defects in this film has been checked against measurements. Against six measured amorphous oxides with Sn or Mg, HSE06's gaps were on average 31% too narrow, and HISS's and DD-PBE0's 12 and 15% off (root mean squares). What follows is of the same method in oxides of In, Ga and Zn alone. We found no measured thermodynamic level or formation energy of this defect in an amorphous film, so those and their trends with composition are unchecked. In crystalline ZnO, each method makes the vacancy deep, with no stable +1 charge, as is observed. Its filled level's depth there was 32% (1.0 eV) less than its absorption peak's energy in HSE06, which misses our bar of 0.8 eV, and 9 to 11% less in DD-PBE0 and HISS. With no bar set, 53 neutral vacancies' filled levels in amorphous InGaZnO₄ were compared with the mean optical depths of states in two sorts of transistor, which were put down to vacancies only by comparison with DFT. On average HSE06's were 17 and 31% too shallow, DD-PBE0's 36 and 13% too deep, and HISS's within 15%. HSE06's gap of amorphous InGaZnO₄ is 21% under measured ones, and DD-PBE0's and HISS's are 8 to 9% over.", "cell": {"atoms": "In30 Hf10 Zn20 O85", "side_Å": 12.21, "film's_density_g/cm³": 7.16}, "site": "cell 5, site 66 (In2Zn2), an O that was chosen at random, apart from its cell's others", "that_O_in_the_perfect_film": {"its_metals_(and_how_many_O_each_has)": "Zn at 1.93 Å (4 O), Zn at 1.98 Å (5 O), In at 2.10 Å (5 O), In at 2.12 Å (6 O)", "Bader_charge_e": -1.28, "electron's_potential_energy_over_the_mean_at_O_eV": -0.48, "atoms_within_3.5_Å_xyz": "O 0.00 0.00 0.00; Zn 0.75 1.78 0.13; Zn -1.31 -0.14 -1.49; In 1.90 -0.90 0.01; In -1.15 -0.64 1.66; O -2.26 -1.38 0.05; O 2.21 1.07 -1.02; O 1.19 -0.37 2.53; O -2.29 1.21 1.75; O -0.43 2.99 -0.81; O -2.92 1.13 -1.02; O 2.20 -1.45 -2.04; O -0.45 -2.43 2.26; O -1.17 -1.92 -2.51; O 2.17 2.26 1.43; O -1.11 0.89 -3.16"}, "cell's_gap_eV": {"r²SCAN": 1.5, "HSE06": 2.53, "DD-PBE0": 3.25, "HISS": 3.4, "HSE06, relaxed": 2.57}, "calculated_static_permittivity_in_the_correction": 17.2, "charges": [{"charge": "+2", "starting_structures": "30, of which 2 went to another place or bonding", "has_settled_at_another_O_site": {"its_metals_(and_how_many_O_each_has)": "Zn at 1.98 Å (4 O), Zn at 1.99 Å (4 O), Hf at 2.09 Å (6 O), In at 2.24 Å (5 O)", "Bader_charge_e": -1.32, "electron's_potential_energy_over_the_mean_at_O_eV": 0.07}, "from_the_chosen_site_Å": 2.66, "film's_change": {"furthest_move": "O by 2.42 Å", "move_over_0.5_Å": "2 O and 1 Zn", "bonds_broken": "1 In–O, 1 Hf–O and 2 Zn–O", "bonds_made": "1 In–O and 3 Zn–O"}, "atoms_within_3.5_Å_xyz": "Zn -1.54 0.86 1.40; O 1.98 -0.18 -1.12; Hf 0.30 -0.60 -2.22; In -0.34 -2.06 1.11; O -2.04 -0.91 0.88; O -0.56 1.15 -2.05; O 0.01 -2.34 -0.98; O 1.29 -1.17 2.05; Zn 2.09 1.84 -0.68; O -0.27 1.17 2.70; In 2.91 -0.71 0.88; O 0.48 3.09 -0.39; O -2.61 1.90 0.20", "formation_energy_eV": {"r²SCAN": 3.39, "HSE06": 3.47, "DD-PBE0": 4.14, "HISS": 4.42, "HSE06, relaxed": 3.52}, "of_which_the_images'_correction_in_r²SCAN_eV": 0.31, "a_lower_form_one_hop_away": {"hop": "the vacancy moves", "barrier_in_r²SCAN_eV": 0.85, "formation_energy_eV": {"r²SCAN": 2.91, "HSE06": 3.05, "DD-PBE0": 3.7, "HISS": 4.05, "HSE06, relaxed": 3.09}}, "formation_energy_at_the_chosen_site,_before_it_settles_eV": {"r²SCAN": 3.49, "HSE06": 3.59, "DD-PBE0": 4.26, "HISS": 4.55, "HSE06, relaxed": 3.62}}, {"charge": "+1", "starting_structures": "4, of which 2 gave electrons to the conduction band", "trapped_electrons": {"of_the_highest_filled_level": "Zn with 3 O has 18% (and gains 0.29 e), In with 5 O has 10% (and gains 0.22 e), In with 5 O has 9% (and gains 0.20 e)", "closest_of_those_metals": "Zn–In at 2.90 Å, against 2.91 in the perfect film"}, "film's_change": {"furthest_move": "O by 0.38 Å"}, "trapped_electrons'_Kohn–Sham_level_eV": {"r²SCAN": -0.93, "HSE06": -1.49, "DD-PBE0": -2.17, "HISS": -2.03, "HSE06, relaxed": -1.38}, "formation_energy_eV": {"r²SCAN": 4.44, "HSE06": 4.47, "DD-PBE0": 4.81, "HISS": 5.3, "HSE06, relaxed": 4.49}, "of_which_the_images'_correction_in_r²SCAN_eV": 0.1}, {"charge": "0", "starting_structures": "35, of which 9 gave electrons to the conduction band", "trapped_electrons": {"of_the_highest_filled_level": "Zn with 3 O has 16% (and gains 0.50 e), In with 5 O has 10% (and gains 0.38 e), In with 4 O has 9% (and gains 0.33 e)", "closest_of_those_metals": "Zn–In at 2.68 Å, against 2.91 in the perfect film"}, "film's_change": {"furthest_move": "Zn by 0.43 Å", "bonds_broken": "1 Zn–O"}, "atoms_within_3.5_Å_xyz": "Zn 0.57 1.47 0.16; In -0.90 -0.47 1.53; In 1.80 -0.90 0.02; Zn -1.40 -0.10 -1.61; O -2.07 -1.19 -0.09; O 2.04 1.03 -1.08; O 1.23 -0.41 2.61; O -0.37 2.91 -0.79; O -2.39 1.18 1.70; O -0.45 -2.36 2.19; O 2.20 -1.47 -2.02; O -2.92 1.22 -1.06; O 2.10 2.21 1.40; O -1.15 -1.92 -2.57; O -1.03 0.90 -3.18", "trapped_electrons'_Kohn–Sham_level_eV": {"r²SCAN": -1.1, "HSE06": -1.73, "DD-PBE0": -2.42, "HISS": -2.28, "HSE06, relaxed": -1.74}, "formation_energy_eV": {"r²SCAN": 3.73, "HSE06": 3.52, "DD-PBE0": 3.54, "HISS": 3.97, "HSE06, relaxed": 3.52}}], "level_(+2/0)_from_the_conduction_edge_eV": {"r²SCAN": 0.17, "HSE06": 0.02, "DD-PBE0": -0.3, "HISS": -0.23, "HSE06, relaxed": 0.0}, "that_level_with_the_lower_forms_one_hop_away_eV": {"r²SCAN": 0.41, "HSE06": 0.24, "DD-PBE0": -0.08, "HISS": -0.04, "HSE06, relaxed": 0.21}, "stable_charge_at_the_conduction_edge,_before_any_hop": {"r²SCAN": "+2", "HSE06": "+2", "DD-PBE0": "0", "HISS": "0", "HSE06, relaxed": "0"}, "those_methods_agree_on_it": false, "levels_with_every_charge_at_the_chosen_site_eV": {"(+2/0)": {"r²SCAN": 0.12, "HSE06": -0.04, "DD-PBE0": -0.36, "HISS": -0.29, "HSE06, relaxed": -0.05}, "(+2/+1)": {"r²SCAN": 0.95, "HSE06": 0.87, "DD-PBE0": 0.55, "HISS": 0.75, "HSE06, relaxed": 0.87}, "(+1/0)": {"r²SCAN": -0.71, "HSE06": -0.95, "DD-PBE0": -1.27, "HISS": -1.33, "HSE06, relaxed": -0.97}}, "correlation_energy_U_there,_the_second_electron's_level_less_the_first's_eV": {"r²SCAN": -1.66, "HSE06": -1.82, "DD-PBE0": -1.83, "HISS": -2.07, "HSE06, relaxed": -1.84}, "notes": ["In relaxed HSE06, the other charge is the stable one after that hop."], "note_on_the_runs": "A run of rough relaxations has up to four, with the time of all and the steps of the longest.", "run_times": ["rough r²SCAN relaxations of a search, in our DFT code, 31 runs (144 to 145 atoms): 89 to 1,106 s each on 4 vCPUs (AMD EPYC, Intel Xeon).", "relaxations with a learned potential, and not DFT, 2 runs (144 atoms): 3 to 7 s each on one shared H100.", "r²SCAN relaxation and single point, in our DFT code, 5 runs (144 to 145 atoms): 204 to 1,049 s each on 8 vCPUs (AMD EPYC, Intel Xeon).", "single points in HSE06, DD-PBE0, HISS, with the search for lower states, in our DFT code, 5 runs (144 to 145 atoms): 45 to 162 s each on one H100.", "HSE06 relaxation and single point, in our DFT code, 5 runs (144 to 145 atoms): 22 to 57 s each on one H100.", "the molecule O₂ in each method, in our DFT code (2 atoms): 559 s on 8 vCPUs (Intel Xeon).", "r²SCAN force constants by finite differences, in our DFT code (145 atoms): 361 s on 8 vCPUs (Intel Xeon).", "single points in r²SCAN, HSE06, DD-PBE0, HISS, with the search for lower states, in our DFT code (145 atoms): 112 s on one H100.", "single points in HSE06, with the search for lower states, in our DFT code (145 atoms): 43 s on one H100."]}